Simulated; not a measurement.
{"formula": "ZnMnTi2O6", "space_group": "R3", "property": "surface energy and band edges", "of": {"face": "(1 0 -1 4)", "terminations": ["O, with 2 O at 0.74 Å beneath it as cut", "O, with 2 O at 0.69 Å beneath it as cut"]}, "method": {"name": "r²SCAN+U (U = 1.7 eV on Mn and 1.4 eV on Ti) on a slab", "program": "dft"}, "notes": ["The slab's two sides differ, so its energy and stress are their means, and any pair of numbers is in the order of the terminations.", "With a U, the d or f electrons at a face may have several states, and no other was sought.", "The slab is bare and stoichiometric. A learned potential (PET-OMat) chose its cut.", "The remaining notes are on the crystal's structure and ground state.", "In our tests on oxides of divalent Mn or Ni, the gap in r²SCAN with a U was mostly too narrow, by up to 1.8 eV.", "r²SCAN+U can choose the wrong magnetic order, or give one to a crystal that really has none."], "caution": "Some of these results are doubtful; see the notes after them.", "structure": {"cell": {"a": 5.115, "c": 14.069}, "sites": [["Zn", "3a", 0, 0, 0], ["Mn", "3a", 0, 0, 0.2786], ["Ti", "3a", 0, 0, 0.4914], ["Ti", "3a", 0, 0, 0.7855], ["O", "9b", 0.0153, 0.6481, 0.0602], ["O", "9b", 0.0479, 0.3501, 0.5499]], "relaxed_in": "r²SCAN+U (U = 1.7 eV on Mn and 1.4 eV on Ti)", "starting_structure": "a calculated one from the Materials Project", "slab": {"atoms": 60, "thickness_A": 16.5, "surface_cell": {"a": 5.12, "b": 7.54, "gamma": 90.0}}}, "values": {"mean_surface_energy_J_per_m2": null, "ionisation_energy_eV": null, "electron_affinity_eV": null}, "ground_state": {"method": "r²SCAN+U", "program": "dft", "energy_above_hull_meV_per_atom": 9, "magnetic_order": "antiferromagnetic"}, "notes_on_the_results": {"notes": ["As cut, the slab has an electric field inside, from a polar cut or from charge that passes between its sides, and it wasn't relaxed. Another termination of this face needn't have one. Such a field tilts a slab's levels, and makes its energy depend on its thickness. So its figures are unreliable, and none is given as a value.", "The cut breaks 7.8 Mn–O (2.10 to 2.26 Å), 7.8 Zn–O (2.03 to 2.26 Å) and 5.2 Ti–O (2.07 to 2.10 Å) bonds per nm², for the two new faces together."], "on_the_method": {"known_error": "None applies, since it gives no value."}}, "run_times": {"this_property": ["The learned potential PET-OMat, first guess at the structure, which DFT may not use (20 atoms): 17 s on 4 vCPUs (AMD EPYC).", "The learned potential PET-OMat, screening and relaxations of candidate slabs, 9 runs: from 10 s (at most 96 atoms) to 9.2 min (at most 200 atoms, 6 faces) on 16 vCPUs, summing to 26 min.", "r²SCAN+U single point, 15 runs (spin-polarised): from 13 s (20 atoms, 72 k-points) to 11 min (100 atoms, 77 k-points, cell with vacuum) on 16 vCPUs, summing to 37 min.", "r²SCAN+U single point with band energies (20 atoms, 32 k-points, bands at 1 k-point, spin-polarised): 30 s on 4 vCPUs (Intel Xeon).", "HSE06 single point with band energies (20 atoms, 32 k-points, bands at 4 k-points, spin-polarised): 73 s on 16 vCPUs (AMD EPYC).", "Together these used 17 vCPU-hours.", "These runs were for 7 cuts of its faces together."]}}